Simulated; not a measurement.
{"formula": "LuAu2", "space_group": "I4/mmm", "property": "relaxed structure and ground state", "method": {"name": "optB88-vdW", "program": "VASP 6.6.1", "in_general": "The crystal is relaxed with density functional theory in VASP, a plane-wave PAW code, using optB88-vdW, a nonlocal van der Waals functional, with spin. DFT starts from a learned potential's guess (PET-MAD or PET-OMat) where that lies near the starting structure, and from the starting structure too where the guess goes far. A few collinear magnetic orders are tried wherever a moment survives, and the relaxation keeps the starting symmetry unless such an order lowers it. All this is at 0 K, for perfectly ordered crystals, without zero-point energy, spin–orbit coupling or a Hubbard U. VASP gives the energies, forces and stresses, and our own optimiser moves the atoms and the cell, with the stress corrected for the finite cutoff."}, "structure": {"cell": {"a": 3.677, "c": 8.954}, "sites": [["Lu", "2a", 0, 0, 0], ["Au", "4e", 0, 0, 0.336]], "relaxed_in": "optB88-vdW", "starting_structure": "a calculated one from the Materials Project", "before_relaxation": {"space_group": "I4/mmm", "cell": {"a": 3.645, "c": 8.897}, "sites": [["Lu", "2a", 0, 0, 0], ["Au", "4e", 0, 0, 0.3361]]}}, "values": {"volume_Å3_per_atom": 20.17, "density_g_per_cm3": 15.61, "formation_energy_eV_per_atom": -0.913, "band_gap_eV": 0.0, "magnetic_order": "none"}, "notes_on_the_results": {"notes": ["Relaxed LuAu₂: space group I4/mmm, 3 atoms in the primitive cell, 20.17 Å³ per atom, 15.61 g/cm³", "Neighbours: Lu has 10 Au (8 at 2.99 and 2 at 3.01 Å). Au has 5 Au (1 at 2.94 and 4 at 3.02 Å) and 5 Lu (4 at 2.99 and 1 at 3.01 Å). The shortest Lu–Lu distance is 3.68 Å.", "Formation energy: −0.913 eV per atom, from hcp Lu (space group P6_3/mmc) and fcc Au (space group Fm-3m).", "Magnetism: no moments. No lower state came from starting with parallel spins.", "Band gap (optB88-vdW): none, so it is a metal. The density of states at the Fermi level, averaged over about 0.1 eV, is 0.34 per eV per atom."]}, "run_times": {"this_calculation": ["VASP, optB88-vdW single point, 3 runs (3 atoms, light settings): from 20 s (400 k-points) to 67 s (400 k-points, spin-polarised) on 16 vCPUs, summing to 1.9 min.", "The learned potential PET-OMat, finite-difference Hessian to precondition DFT's relaxation, 2 runs (3 atoms): 8 to 9 s each on 4 vCPUs (AMD EPYC).", "VASP, optB88-vdW relaxation, 2 runs (3 atoms): 1.8 min (400 k-points, 4 steps) and 3.7 min (1,944 k-points, 3 steps) on 16 vCPUs.", "VASP, optB88-vdW single point with band energies (3 atoms, 864 k-points, bands at 153 k-points): 59 s on 16 vCPUs (AMD EPYC).", "Together these used 2.2 vCPU-hours."]}}